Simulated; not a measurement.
{"fragment": "CH2OH", "formula": "CH3O", "covered_by": "cymene*, 1 in the cell, or 0.6 a nm²", "abbreviations": {"cymene": "p-cymene, C10H14"}, "face": "Ru(0001)", "about": "Part of a network of reactions for the thermal atomic layer deposition of Ru on itself. The slab was cut from the crystal at rev-vdW-DF2's lattice (a = 2.711, c = 4.276 Å), and is 6.4 Å thick, with its lowest 50% of atoms held. In rev-vdW-DF2's tests of this slab with Cl, CO and an adatom, a finer k-mesh than the energies' moved an energy of adsorption by up to 0.01 eV (0.5%), a wider cell (where the site was the same) by 0.01 eV (0.6%), and more held layers by 0.07 eV (3.3%), where the percentages are of those energies' mean size.", "method": "Plane-wave PAW DFT in our DFT code. rev-vdW-DF2 made the structures and vibrations, from starts that learned potentials proposed, and r²SCAN+rVV10, optB88-vdW and RPBE are single points on those structures. optB88-vdW is close kin to rev-vdW-DF2, so their agreement shows little. RPBE has no dispersion, so it binds large fragments too weakly, to the slab and to each other. A star marks what is adsorbed. Energies are electronic, with no zero-point energy unless they say so. PET-MAD ran with D3 dispersion. The slab is Ru100, with its lowest 50 atoms held, in a cell of 1.59 nm² by 25 Å, with a dipole correction. Its k-mesh is 2×2 shifted for structures and 3×3 shifted for energies, which are extrapolated from a Gaussian smearing of 0.2 eV. Each energy had a search for lower electronic states. rev-vdW-DF2's also tested for a magnet, and the other methods have spin only where it found one. In a bond or a structure the slab's atoms are marked (s) and the layer's (l), and z is from the slab's highest atom under the layer alone. Atoms count as bonded within 1.22 times the sum of their covalent radii plus 0.1 Å, and hollows of different stacking aren't told apart. Wavenumbers are with the slab held still, so by the reduced mass the stretch of a bond to one of its atoms is too low, by up to about half where that atom is much the lighter. The layer is held still too, so the stretch of a heavy atom's bond to one of its light atoms can be several times too low. The layer's copies are spectators, and whatever the equation names is added to them. Every structure has that same count, which stay whole on the slab but are arranged anew, and its energy is taken against the layer alone, as its own search arranged it, which needn't be the lowest way. What is added can squeeze the spectators into the rest of a small cell, which can cost more than on a wide face at this coverage. Only a metal atom that is added, bare or in a complex, may bond to spectators, and not if one of its ligands is their like. Any other bond to one counts as another species, and so as another step. Whether such a layer would form, or last at a process's temperature, isn't tested here.", "the_layer_alone_in_rev-vdW-DF2": {"copies_by_their_bonds": {"C to 1 Ru (×5); H to 1 Ru": 1}}, "known_errors": ["Against 9 binding energies of H, O and small molecules on Ru, Rh and Ir, derived from measurements, the mean absolute error was 0.33 eV (29% of the mean size) in rev-vdW-DF2, 0.49 (43%) in r²SCAN+rVV10, 0.33 (29%) in optB88-vdW and 0.29 (25%) in RPBE. In rev-vdW-DF2, all of them were too strong. RPBE's error is mostly that of NH₃ and two alkanes, which it binds too weakly or not at all. In rev-vdW-DF2, 7 differences between them of over 0.2 eV (0.61 on average) were 25% off, and 100% had the right sign. So rev-vdW-DF2 missed our pass mark (0.2 eV and 25%, with differences under 50% off and 85% right in sign). Trends between faces are barely tested. No measured case had a halogen, a precursor or a large ligand, or was on Mo or a compound.", "That check is of clean faces. Among spectators only two values were checked, water's binding among O on Ru and CO's barrier to burning among O on Rh (with 0.44 of a layer, against the measured 0.5), and the mean absolute error was 0.18 eV (20% of the mean size) in rev-vdW-DF2, 0.33 (37%) in r²SCAN+rVV10, 0.18 (21%) in optB88-vdW and 0.27 (30%) in RPBE. These are too few for a pass.", "A lower arrangement may exist. A fragment that is no step's reactant has seldom had such a start.", "Of 161 random states and tops on covered faces, a search twice as long from another seed found one lower by over 0.1 eV for 29 (18%), by 1.12 eV at most, and only a higher one for 25. It found one for 1 of the 2 that had none.", "In 14 random cases with no spin in the narrower cells, VASP's r²SCAN+rVV10 gave the saddles' heights over their two ends within 0.008 eV of this program's on average (1.0% of their mean size), and 0.04 eV at worst."], "search": "The learned potential PET-MAD relaxed 73 starts, and then 32 changes to the lowest. Some were set aside, as it bonded to a spectator (2 starts); a spectator broke up (2 starts). Another learned potential relaxed the lowest again. DFT relaxed 4 of the proposed structures.", "reaction": "CH4(g) + H2O(g) → CH2OH* + 1.5 H2(g)", "its_energy_eV": {"covered": {"rev-vdW-DF2": 0.82, "r²SCAN+rVV10": 0.78, "optB88-vdW": 0.85, "RPBE": 1.79, "range": "1.01 eV, 95% of their mean size (0.07 eV without RPBE)", "signs": "agree"}, "clean": {"rev-vdW-DF2": 0.78, "r²SCAN+rVV10": 0.74, "optB88-vdW": 0.83, "RPBE": 1.71}}, "rise_from_the_clean_face_eV": {"rev-vdW-DF2": 0.04, "r²SCAN+rVV10": 0.05, "optB88-vdW": 0.02, "RPBE": 0.08, "range": "0.06 eV, of values near zero (0.03 eV without RPBE)", "signs": "too near zero to tell"}, "in_rev-vdW-DF2": {"bonded": "C to 2 Ru; H to 1 Ru; O to 1 Ru", "bonded_on_the_clean_face": "C to 2 Ru; H to 1 Ru; O to 1 Ru", "bonds_to_the_slab_Å": {"C1–Ru(s)": [2.13, 2.38], "H2–Ru(s)": [1.99], "O4–Ru(s)": [2.27]}, "own_bonds_Å": {"C1–H2": 1.15, "C1–H3": 1.1, "C1–O4": 1.48, "O4–H5": 0.98}, "bader_charge_e": -0.3, "bader_charges_e": {"C1": 0.11, "H2": -0.0, "H3": 0.06, "O4": -1.01, "H5": 0.55}, "work_function_eV": {"the_layer_alone": 4.25, "with_it": 4.06}, "wavenumbers_cm-1": "142 174 249 292 443 530 589 787 1014 1175 1221 1392 2422 2937 3451", "to_the_nearest_spectators_Å": ["O4–H(l) 2.62"], "structure_Å": "C1 0.00 0.00 1.78; H2 -0.29 1.11 1.91; H3 0.74 -0.14 2.59; O4 -1.26 -0.70 2.12; H5 -1.01 -1.65 2.27; Ru(s) 0.86 -0.83 0.01; Ru(s) -0.48 1.47 -0.04; Ru(s) -1.84 -0.89 -0.06; H(l) -3.80 -1.20 2.52"}, "notes": ["Some of the clean face's values are from a cell of another width."], "run_times": ["a search for a fragment's layers with the learned potential PET-MAD (244 atoms): 3,726 s on 16 vCPUs (AMD EPYC).", "anneals by molecular dynamics, and relaxations with a learned potential, and not DFT (124 atoms): 136 s on one shared H100.", "relaxations with a learned potential, and not DFT, 2 runs (124 to 129 atoms): 2 s each on one shared H100.", "rev-vdW-DF2 relaxation of a slab in our DFT code, 9 runs (124 to 129 atoms): 252 to 2,062 s each on 16 vCPUs (AMD EPYC, Intel Xeon).", "a run of our DFT code that needed more memory (124 atoms): 637 s on 16 vCPUs (AMD EPYC).", "rev-vdW-DF2 single point on a slab in our DFT code, with a search for lower electronic states (124 atoms): 344 s on 32 vCPUs (AMD EPYC).", "a search for a fragment's poses with the learned potential PET-MAD (105 atoms): 283 s on 16 vCPUs (Intel Xeon).", "a search for a fragment's poses among spectators with the learned potential PET-MAD (129 atoms): 639 s on 16 vCPUs (AMD EPYC).", "r²SCAN+rVV10 single point on a slab in our DFT code, with a search for lower electronic states, 2 runs (124 to 129 atoms): 345 to 794 s each on 16 vCPUs (AMD EPYC, Intel Xeon).", "optB88-vdW single point on a slab in our DFT code, with a search for lower electronic states, 2 runs (124 to 129 atoms): 95 to 157 s each on 16 vCPUs (AMD EPYC).", "RPBE single point on a slab in our DFT code, with a search for lower electronic states, 2 runs (124 to 129 atoms): 77 to 124 s each on 16 vCPUs (AMD EPYC, Intel Xeon).", "rev-vdW-DF2 single point on a slab in our DFT code, with a search for lower electronic states, 2 runs (124 to 129 atoms): 85 to 1,781 s each on 16 vCPUs (AMD EPYC, Intel Xeon).", "rev-vdW-DF2 force constants of an adsorbate by finite differences in our DFT code (129 atoms): 1,235 s on 16 vCPUs (AMD EPYC)."]}